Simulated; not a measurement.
{"formula": "BiMnO3", "space_group": "C2/c", "property": "relaxed structure and ground state", "method": {"name": "r²SCAN+U (U = 1.7 eV on Mn)", "program": "dft", "spin_orbit_shift_from": {"band gap": "r²SCAN+U+SOC", "formation energy": "r²SCAN+U+SOC"}, "in_general": "The crystal is relaxed with density functional theory in a plane-wave PAW code, using r²SCAN+U, with spin. That is r²SCAN, a meta-GGA functional, with Dudarev's U of 1.4 eV on Ti, 1 eV on V, 1 eV on Cr, 1.7 eV on Mn, 2.5 eV on Fe, 2.3 eV on Co, 2.4 eV on Ni, 2.7 eV on Mo and 3 eV on W. DFT starts from a learned potential's guess (PET-MAD or PET-OMat) where that lies near the starting structure, and from the starting structure too where the guess goes far. A few collinear magnetic orders are tried wherever a moment survives, and the relaxation keeps the starting symmetry unless such an order, or an order of the orbitals, lowers it. All this is at 0 K, for perfectly ordered crystals, without zero-point energy, spin–orbit coupling or long-range dispersion forces. Each U acts on the metal's d orbitals, made orthogonal to its neighbours' orbitals. Shinagawa et al. fitted the values to oxides' enthalpies and cathodes' voltages (2026, arXiv:2611.35542), and we refitted V's and Fe's to measured enthalpies, since theirs act on other orbitals and are too strong on these. With a U the d electrons can settle in several states, so the DFT code searches for the lowest within the cell. Where its orbitals have less symmetry than the crystal, the atoms are free to follow. Bonding puts some charge into orbitals that are formally empty, most often under 0.4 of an electron for each orbital and spin, but up to about 0.75 in those that point at the anions around trivalent or tetravalent Mn or Ni. So a d shell's printed occupations add up to more than its ion's count, by about 0.3 for a divalent ion in an oxide, 1 for a trivalent one, 2 for a tetravalent one, and 2 to 4.5 where it is formally empty.", "caveats": ["The reference energies of O₂, F₂, Cl₂ and each metal with a U, and most values of U, were fitted to measured formation enthalpies, which may have included this crystal's."]}, "caution": "Some of these results are doubtful; see the notes after them.", "structure": {"cell": {"a": 9.582, "b": 5.634, "c": 9.891, "beta": 110.74}, "sites": [["Bi", "8f", 0.1366, 0.2163, 0.626], ["Mn", "4c", 0.25, 0.25, 0], ["Mn", "4e", 0, 0.2131, 0.25], ["O", "8f", 0.0981, 0.173, 0.0813], ["O", "8f", 0.1465, 0.4323, 0.3685], ["O", "8f", 0.147, 0.0455, 0.8358]], "relaxed_in": "r²SCAN+U (U = 1.7 eV on Mn)", "starting_structure": "a calculated one from the Materials Project", "before_relaxation": {"space_group": "C2/c", "cell": {"a": 9.709, "b": 5.7, "c": 10, "beta": 110.85}, "sites": [["Bi", "8f", 0.137, 0.2177, 0.6236], ["Mn", "4c", 0.25, 0.25, 0], ["Mn", "4e", 0, 0.213, 0.25], ["O", "8f", 0.096, 0.1747, 0.079], ["O", "8f", 0.1464, 0.4334, 0.3716], ["O", "8f", 0.1494, 0.0433, 0.8344]]}}, "values": {"volume_Å3_per_atom": 12.49, "density_g_per_cm3": 8.3, "formation_energy_eV_per_atom": -1.684, "band_gap_eV": 0.31, "least_direct_gap_eV": 0.36, "formation_energy_with_spin_orbit_eV_per_atom": -1.594, "band_gap_with_spin_orbit_eV": 0.3, "magnetic_order": "ferromagnetic", "net_spin_moment_μB_per_formula_unit": 4.0, "largest_atomic_spin_moment_μB": 3.42}, "notes_on_the_results": {"notes": ["Relaxed BiMnO₃: space group C2/c, 20 atoms in the primitive cell, 12.49 Å³ per atom, 8.30 g/cm³", "Neighbours: Bi has 6 O at 2.22 to 2.85 Å [2 more O at 3.03 to 3.09 Å]. Mn1 has 6 O (2 at 1.94, 2 at 1.95 and 2 at 2.23 Å) [MnO₆ octahedron, uneven bonds, angles 80 to 100°]. Mn2 has 6 O (2 at 1.92, 2 at 2.00 and 2 at 2.20 Å) [MnO₆ octahedron, uneven bonds, angles 80 to 100°]. O1 has 2 Mn at 1.94 and 2.20 Å and 2 Bi at 2.24 and 2.46 Å. O2 has 2 Mn at 1.92 and 2.23 Å and 2 Bi at 2.22 and 2.85 Å. O3 has 2 Mn at 1.95 and 2.00 Å (149° apart) and 2 Bi at 2.26 and 2.71 Å. The shortest Bi–Mn distance is 3.19 Å, Bi–Bi 3.79 Å and Mn–Mn 3.80 Å.", "Formation energy: −1.684 eV per atom, from rhombohedral Bi (space group R-3m), Mn's fitted energy and O₂'s fitted energy.", "Magnetism: ferromagnetic, with a net moment of 4.00 μB per formula unit (μ₀M = 0.747 T). The pairs that O bridges at over 140° are Mn–O–Mn at 3.80 to 4.10 Å (149 to 162°). The moments within atomic spheres, whose radii are about 0.4 of each atom's shortest bond and so grow with it, are Mn1 3.42, Mn2 3.40 μB.", "This is the lowest state found from 11 collinear starts. On the structure relaxed from parallel spins, rougher runs with fewer k-points give the states these energies in meV per Mn, by the share of Mn1–Mn2 pairs that are opposed: parallel, 0; 1/4 at 3.80 Å, none at 4.01 Å and 1/4 at 4.10 Å, +17.2; half at 3.80 Å, none at 4.01 Å and half at 4.10 Å, +34; all at 3.80 Å, half at 4.01 Å and none at 4.10 Å, +41; all at 3.80 Å, all at 4.01 Å and all at 4.10 Å, +106. With each relaxed and with the full k-points, the best other state of short period lies 29 meV per Mn higher. An order that turns over less often, as with two layers up and two down, or unevenly, as with one spin in four, lies closer to parallel spins, at +15.2 meV per Mn with the full k-points, but isn't counted as the best other state. The list leaves out further states, from +46 up.", "Occupations of the d shells' natural orbitals, out of 1 for each spin, with U = 1.7 eV on Mn: Mn1, majority 1.00, 0.99 × 2, 0.95, 0.53 and minority 0.23, 0.14, 0.08, 0.07, 0.06; Mn2, majority 1.00, 0.99 × 2, 0.95, 0.53 and minority 0.22, 0.14, 0.09, 0.07, 0.06.", "These electrons may settle in several states, and this is the lowest that a search found in this cell.", "Band gap (r²SCAN+U): 0.31 eV, indirect, from a point near k = (0, 0.33, 0) to a point near k = (0, 0.67, 0). Both edges belong to the majority spin. The least direct gap within one spin is 0.36 eV, at a point near k = (0, 0.35, 0). Here k is in the reciprocal axes of the conventional cell.", "Band gap in r²SCAN+U, with spin–orbit coupling: 0.30 eV, against 0.31 eV without it. The gaps alone don't show whether the coupling has inverted the bands.", "Spin moments in μB with the coupling (and without it, on the same k-mesh), started from the ground state's own along c: Mn 3.41 (3.41), net 3.99 (4.00) per formula unit. Orbital moments aren't counted.", "In r²SCAN+U the coupling raises the formation energy by 0.090 eV per atom, to −1.594."]}, "run_times": {"this_calculation": ["r²SCAN+U single point, 15 runs (spin-polarised): from 8 s (20 atoms, 24 k-points, light settings) to 1.8 min (80 atoms, 16 k-points, light settings) on 4 vCPUs, summing to 9.3 min.", "r²SCAN+U single point, 6 runs (spin-polarised): from 11 s (20 atoms, 63 k-points, light settings) to 2.3 min (80 atoms, 48 k-points) on 16 vCPUs, summing to 4.4 min.", "r²SCAN+U search for the lowest filling of the orbitals, 2 runs (20 atoms, 15 k-points, spin-polarised, light settings): 20 to 21 s each on 4 vCPUs (Intel Xeon).", "r²SCAN+U relaxation (20 atoms, 75 k-points, spin-polarised, 8 steps): 40 s on 4 vCPUs (AMD EPYC 9R45).", "r²SCAN+U relaxation, 2 runs (40 atoms, spin-polarised, 7 steps): 37 s (16 k-points) and 55 s (36 k-points) on 16 vCPUs.", "r²SCAN+U relaxation (80 atoms, 20 k-points, spin-polarised, 7 steps): 8 s on one H100 GPU.", "r²SCAN+U single point with band energies, 2 runs (20 atoms, 192 k-points, spin-polarised): 23 s (bands at 23 k-points) and 32 s (bands at 163 k-points) on 16 vCPUs.", "r²SCAN+U single point with band energies (20 atoms, 192 k-points, bands at 54 k-points, spin-polarised): 42 s on 4 vCPUs (AMD EPYC 9R45).", "r²SCAN+U+SOC single point with band energies, 2 runs (20 atoms, 63 k-points): 2.8 min (bands at 20 k-points) and 20 min (with a search for the band edges over many further k-points) on 16 vCPUs (Intel Xeon).", "Together these used 8.6 vCPU-hours and 8 s of an H100."]}}